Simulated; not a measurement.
{"formula": "Mg2Rh5AlB2", "space_group": "P4/mbm", "property": "orbital make-up of the electronic states", "method": {"name": "r²SCAN, with Löwdin's projections of the states", "program": "our DFT code", "known_error": "In our tests on 61 crystals, our DFT code and VASP agreed within 0.05 eV on a centre and 1 point on a share nine times in ten, but another choice of orbitals often changes a share by 10 to 60% of itself, and typically moves a centre by 0.1 eV, or by 0.3 for an early metal's d and 0.7 for a metal's p."}, "notes": ["Our DFT code projects the states on free atoms' orbitals, made orthogonal by Löwdin's method, and our own script averages over energy, so counts and shares are approximate.", "A shell's centre is the mean energy of the middle 80% of its filled states, over all its element's atoms, and its marks are the means around their 10% and 90% points. Its count includes its share of the bonds, so a formally empty shell has one too.", "Energies are from the Fermi level, and states are counted down to −12 eV, or −17 for Al 3p and B 2p. A shell may have gaps between its marks, so its centre is a mean and needn't be a level. Weight in a distant band can pull a mark far out, and the centre too.", "Densities of states are of both spins, and are converged to about 5%, except beside narrow peaks and in dips. Those at the Fermi level are averaged over about 0.1 eV, so beside a steep edge they take in its tail.", "The rest of the states lies in shells that aren't named, such as most elements' outer s, or in no orbital, as between the atoms. Most metals' empty p shells aren't projected on, so their neighbours' counts and shares take in part of that weight."], "structure": {"cell": {"a": 9.324, "c": 2.907}, "sites": [["Mg", "4g", 0.1762, 0.6762, 0], ["Rh", "2c", 0, 0.5, 0.5], ["Rh", "8j", 0.0708, 0.2149, 0.5], ["Al", "2a", 0, 0, 0], ["B", "4g", 0.3739, 0.8739, 0]], "relaxed_in": "r²SCAN", "starting_structure": "a calculated one from the Materials Cloud three-dimensional crystals database, as copied in the data set Massive Atomic Diversity"}, "values": {"filled_shells": {"Rh 4d": {"electrons_per_atom": 8.4, "centre_eV": -2.89, "lower_mark_eV": -5.5, "upper_mark_eV": -1.1}, "Al 3p": {"electrons_per_atom": 2.2, "centre_eV": -3.61, "lower_mark_eV": -6.6, "upper_mark_eV": -0.9}, "B 2p": {"electrons_per_atom": 2.4, "centre_eV": -4.62, "lower_mark_eV": -6.5, "upper_mark_eV": -1.5}}, "states_at_the_fermi_level_per_eV_per_atom": 0.25, "mean_states_per_eV_per_atom_in_ranges_from_the_fermi_level": {"−1.5 to 0 eV": 0.68, "−0.3 to 0 eV": 0.28, "0 to 0.3 eV": 0.24, "0 to 1.5 eV": 0.25}, "shares_at_the_fermi_level_percent": {"Rh 4d": 60, "B 2p": 13, "Al 3p": 8, "the rest": 19}, "states_at_the_fermi_level_per_eV_per_atom_of_its_element": {"Rh 4d": 0.3, "Al 3p": 0.2, "B 2p": 0.16}}, "ground_state": {"method": "r²SCAN", "program": "our DFT code", "energy_above_hull_meV_per_atom": 0, "magnetic_order": "none"}, "notes_on_the_results": {"notes": ["Within 1.5 eV of the Fermi level the density of states, per eV and atom and averaged over about 0.1 eV, is highest (1.31) at the lower end of that range. Within 1.5 eV of the Fermi level it is lowest (0.15) at +0.55 eV."]}, "run_times": {"this_property": ["Our DFT code, r²SCAN single point with density of states (20 atoms, 192 k-points, 1,127-point k-mesh for the density of states): 35 s on 16 vCPUs (AMD EPYC)."]}}